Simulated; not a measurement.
{"formula": "Sr4Te3Se", "space_group": "P2/c", "property": "phonon spectrum", "method": {"name": "harmonic phonons by finite displacements in r²SCAN+rVV10", "program": "The DFT code for the forces and phonopy 4.13 for the interpolation, with our own scripts for the force constants and sums", "known_error": "In our tests of r²SCAN on insulators without moments, the highest optical frequency at Γ, without any longitudinal shift, was typically 1.3% from the measured one (91 crystals) and the entropy at 298 K 1.2% (62), with nine in ten within about 6 and 4%, but one soft polar mode was 30% too low."}, "notes": ["The force constants are from frozen waves at 8 distinct wavevectors, on a superlattice that is at least 16 Å across.", "The LO–TO splitting is from Born charges and ε∞ found by perturbation theory with r²SCAN.", "The optical frequencies at Γ are without the shift of the longitudinal modes.", "The sums over the modes are given whether or not the crystal survives to each temperature, and leave out anharmonicity and thermal expansion.", "An instability between the calculated wavevectors could be missed, as could a weak one to a uniform strain.", "The Debye temperature is that of a Debye spectrum with the same mean frequency, and can lie far from the usual one, which rests on the sound waves.", "The dispersion's lines are in the reciprocal axes of the conventional cell, and run from Γ up to the wave that doubles the primitive cell. A point with * is interpolated, which is least sure for the lowest branches, and can make a real mode imaginary. At ζ = 0 the longitudinal modes have their shift for that direction.", "Wavevectors q are in the reciprocal axes of the conventional cell.", "The values leave out spin–orbit coupling.", "The remaining notes are on the crystal's structure and ground state.", "The gap in r²SCAN+rVV10 is typically 20 to 30% too narrow, by our tests.", "With spin–orbit coupling a gap in r²SCAN+rVV10 is usually too narrow, so it needn't be nearer the real one than the gap without."], "values": {"has_imaginary_modes": false, "highest_frequency_cm-1": 178, "optical_frequencies_at_gamma_cm-1": [53, 53, 59, 60, 70, 70, 71, 71, 79, 85, 85, 93, 93, 93, 94, 94, 95, 95, 96, 101, 105, 108, 109, 109, 109, 114, 117, 117, 117, 118, 120, 121, 121, 124, 127, 139, 139, 140, 141, 141, 141, 142, 143, 157, 157], "highest_longitudinal_frequency_at_gamma_cm-1": 178, "frequencies_at_zone_boundary_cm-1": {"q = (0, 1/2, 0)": [33, 34, 49, 51, 63, 65, 65, 72, 73, 75, 75, 76, 77, 78, 83, 85, 85, 86, 90, 96, 98, 102, 102, 102, 103, 103, 110, 111, 117, 117, 119, 120, 123, 126, 129, 129, 129, 130, 135, 135, 136, 139, 140, 143, 143, 146, 165, 173], "q = (1/2, 0, 1/2)": [40, 40, 40, 40, 52, 52, 54, 54, 61, 61, 79, 79, 85, 85, 91, 91, 94, 94, 95, 95, 96, 96, 101, 101, 108, 108, 109, 109, 115, 115, 119, 119, 120, 120, 123, 123, 138, 138, 139, 139, 142, 142, 142, 142, 143, 143, 157, 157], "q = (1/2, 1/2, 0)": [46, 48, 48, 49, 59, 63, 63, 66, 66, 68, 70, 70, 76, 82, 82, 94, 97, 97, 98, 99, 100, 100, 102, 104, 104, 106, 108, 109, 117, 118, 120, 120, 121, 124, 124, 126, 129, 130, 135, 135, 138, 140, 141, 143, 147, 148, 154, 157], "q = (0, 1/2, 1/2)": [46, 46, 49, 49, 61, 61, 65, 65, 66, 66, 70, 70, 80, 80, 88, 88, 97, 97, 98, 98, 101, 101, 102, 102, 106, 106, 107, 107, 118, 118, 120, 120, 122, 122, 125, 125, 129, 129, 136, 136, 139, 139, 142, 142, 147, 147, 156, 156], "q = (1/2, 0, 0)": [52, 52, 56, 56, 63, 65, 67, 69, 69, 72, 72, 77, 77, 79, 81, 82, 83, 83, 87, 91, 91, 95, 98, 100, 104, 108, 109, 110, 118, 118, 119, 120, 122, 126, 130, 130, 131, 132, 132, 133, 138, 138, 139, 140, 144, 148, 170, 172], "q = (0, 0, 1/2)": [53, 53, 54, 54, 65, 65, 69, 69, 72, 72, 74, 74, 77, 77, 81, 81, 85, 85, 88, 88, 94, 94, 98, 98, 106, 106, 110, 110, 116, 116, 121, 121, 124, 124, 130, 130, 131, 131, 133, 133, 137, 137, 140, 140, 146, 146, 171, 171], "q = (1/2, 1/2, 1/2)": [54, 54, 58, 58, 60, 60, 65, 65, 67, 67, 70, 70, 74, 74, 76, 76, 90, 90, 98, 98, 100, 100, 103, 103, 104, 104, 109, 109, 116, 116, 120, 120, 121, 121, 128, 128, 130, 130, 133, 133, 136, 136, 140, 140, 156, 156, 159, 159]}, "dispersion_cm-1": {"(ζ, 0, 0)": {"ζ = 0": [0, 0, 0, 53, 53, 59, 60, 70, 70, 71, 71, 79, 85, 85, 93, 93, 93, 94, 95, 95, 95, 96, 101, 105, 108, 109, 109, 109, 117, 117, 117, 117, 118, 121, 121, 121, 127, 132, 139, 140, 140, 141, 141, 142, 143, 157, 157, 178], "ζ = 1/4*": [28, 28, 39, 57, 62, 62, 63, 67, 67, 74, 74, 79, 79, 80, 84, 86, 87, 93, 94, 94, 96, 98, 100, 102, 105, 107, 108, 112, 117, 118, 119, 120, 121, 121, 124, 126, 127, 130, 136, 136, 138, 138, 142, 143, 145, 153, 163, 176], "ζ = 1/2": [52, 52, 56, 56, 63, 65, 67, 69, 69, 72, 72, 77, 77, 79, 81, 82, 83, 83, 87, 91, 91, 95, 98, 100, 104, 108, 109, 110, 118, 118, 119, 120, 122, 126, 130, 130, 131, 132, 132, 133, 138, 138, 139, 140, 144, 148, 170, 172]}, "(0, ζ, 0)": {"ζ = 0": [0, 0, 0, 53, 53, 59, 59, 70, 70, 71, 71, 79, 85, 85, 93, 93, 93, 94, 94, 95, 95, 96, 101, 105, 108, 109, 109, 109, 114, 117, 117, 117, 120, 121, 121, 124, 127, 130, 139, 140, 141, 141, 141, 141, 143, 156, 157, 178], "ζ = 1/4*": [17, 26, 34, 47, 57, 64, 67, 69, 71, 73, 73, 75, 78, 86, 88, 88, 89, 91, 91, 96, 99, 99, 100, 101, 104, 109, 110, 112, 117, 118, 118, 120, 121, 122, 123, 125, 127, 130, 132, 138, 139, 140, 141, 143, 147, 152, 159, 176], "ζ = 1/2": [33, 34, 49, 51, 63, 65, 65, 72, 73, 75, 75, 76, 77, 78, 83, 85, 85, 86, 90, 96, 98, 102, 102, 102, 103, 103, 110, 111, 117, 117, 119, 120, 123, 126, 129, 129, 129, 130, 135, 135, 136, 139, 140, 143, 143, 146, 165, 173]}, "(0, 0, ζ)": {"ζ = 0": [0, 0, 0, 53, 53, 59, 59, 70, 70, 71, 71, 79, 85, 85, 93, 93, 93, 94, 94, 95, 95, 96, 101, 105, 109, 109, 109, 109, 115, 117, 117, 117, 118, 121, 121, 124, 127, 132, 139, 139, 140, 141, 141, 142, 143, 157, 157, 178], "ζ = 1/4*": [28, 28, 39, 57, 61, 62, 62, 68, 68, 74, 75, 78, 80, 82, 84, 86, 87, 91, 93, 95, 96, 97, 98, 104, 106, 107, 109, 109, 118, 119, 120, 120, 121, 124, 124, 124, 126, 131, 136, 136, 138, 138, 142, 143, 145, 152, 163, 176], "ζ = 1/2": [53, 53, 54, 54, 65, 65, 69, 69, 72, 72, 74, 74, 77, 77, 81, 81, 85, 85, 88, 88, 94, 94, 98, 98, 106, 106, 110, 110, 116, 116, 121, 121, 124, 124, 130, 130, 131, 131, 133, 133, 137, 137, 140, 140, 146, 146, 171, 171]}}, "density_of_states": {"bin_width_cm-1": 10, "percent_of_modes": [0, 0, 1, 1, 3, 6, 8, 9, 8, 10, 11, 9, 11, 10, 8, 3, 2, 1]}, "mean_frequency_cm-1": 103, "mean_frequency_by_element_cm-1": {"Sr": 108, "Te": 93, "Se": 110}, "debye_temperature_of_the_mean_frequency_K": 197, "widest_gap_cm-1": 0, "zero_point_energy_meV_per_atom": 19.1, "vibrational_free_energy_meV_per_atom": {"50 K": 18, "100 K": 11, "200 K": -18, "298 K": -58, "600 K": -226, "1000 K": -510}, "vibrational_entropy_J_per_K_mol_atoms": {"50 K": 7.1, "100 K": 19.0, "200 K": 34.6, "298 K": 44.2, "600 K": 61.5, "1000 K": 74.2}, "isochoric_heat_capacity_J_per_K_mol_atoms": {"50 K": 12.9, "100 K": 20.6, "200 K": 23.7, "298 K": 24.4, "600 K": 24.8, "1000 K": 24.9}, "isochoric_specific_heat_at_298_K_J_per_g_K": 0.24, "mean_on_site_force_constant_N_per_m": {"Sr": 66, "Te": 72, "Se": 59}, "rms_displacement_along_one_axis_at_298_K_Å": {"Sr": 0.107, "Te": 0.103, "Se": 0.105}, "rms_displacement_along_one_axis_at_0_K_Å": {"Sr": 0.045, "Te": 0.04, "Se": 0.046}, "rms_displacement_by_axis_at_298_K_Å": {"Sr": {"a": 0.107, "b": 0.107, "c": 0.108}, "Te": {"a": 0.103, "b": 0.102, "c": 0.103}, "Se": {"a": 0.105, "b": 0.105, "c": 0.105}}}, "structure": {"cell": {"a": 8.043, "b": 9.288, "c": 8.033, "beta": 109.49}, "sites": [["Sr", "4g", 0.2538, 0.132, 0.0073], ["Sr", "4g", 0.2621, 0.3814, 0.4977], ["Te", "2e", 0, 0.1258, 0.25], ["Te", "2e", 0, 0.624, 0.25], ["Te", "2f", 0.5, 0.8739, 0.25], ["Se", "2f", 0.5, 0.3772, 0.25]], "relaxed_in": "r²SCAN+rVV10", "starting_structure": "a calculated one from the Alexandria database"}, "ground_state": {"method": "r²SCAN+rVV10", "program": "dft", "energy_above_hull_meV_per_atom": 16, "magnetic_order": "none"}, "notes_on_the_results": {"notes": ["The zone's boundary is listed only where a wave doubles the cell. The softest mode there has 58% of its kinetic energy on Te and 40% on Sr.", "The spectrum has no gap wider than 6 cm⁻¹."]}, "run_times": {"this_property": ["r²SCAN+rVV10 single point, 115 runs: from 10 s (16 atoms, 48 k-points) to 1.7 min (32 atoms, 24 k-points) on 16 vCPUs, summing to 90 min.", "r²SCAN DFPT permittivity and Born charges with their ground state (16 atoms, 36 k-points, further k-points of its own for the field's response): 75 s on 16 vCPUs (AMD EPYC).", "phonopy, phonon spectrum and thermal properties from given force constants (16 atoms): 3 s on 4 vCPUs (AMD EPYC).", "phonopy, phonon density of states from given force constants (16 atoms): 2 s on 4 vCPUs (AMD EPYC).", "phonopy, phonon dispersion from given force constants (16 atoms): 1 s on 4 vCPUs (AMD EPYC).", "Together these used 24 vCPU-hours."]}}